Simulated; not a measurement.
{"formula": "La3InCrS7", "space_group": "P1", "property": "electric field gradients and quadrupole couplings", "method": {"name": "r²SCAN", "program": "dft", "known_error": "In our tests on 74 crystals, none a known magnet or with a U, 83 quadrupole couplings lay typically 10% from the measured ones, but small ones can be far off, and in four salts with nearly degenerate d orbitals Fe's Mössbauer splittings were mostly 1.6 to 3 times too large."}, "notes": ["The gradients are for atoms at rest. Vzz is the tensor's principal value of largest size. A coupling is the size of eQVzz/h, for the isotope's tabulated quadrupole moment Q (Stone, IAEA, INDC(NDS)-0833, 2021). A site's number counts its element's sites in the structure's order.", "Spin–orbit coupling is left out, which can move the gradients at and beside In. In our tests it moved some heavy elements' by next to nothing, and Bi's in Bi₂Se₃ by over half.", "The gradients are those of the magnetic state, whose order, uneven filling of the orbitals or slight distortion can give a site a gradient or an asymmetry that the structure's symmetry forbids. Where it makes a site's atoms differ, the largest is given. An NQR line leaves out the hyperfine field of that order, which would split it.", "The remaining notes are on the crystal's structure and ground state.", "r²SCAN can choose the wrong magnetic order, or give one to a crystal that really has none."], "caution": "Some of these results are doubtful; see the notes after them.", "values": {"sites": {"La1": {"Vzz_1e21_V_per_m2": 11.3, "asymmetry": 0.81, "isotope": "139La", "quadrupole_coupling_size_MHz": 56.1, "highest_NQR_line_MHz": 11.2}, "La2": {"Vzz_1e21_V_per_m2": -10.5, "asymmetry": 0.93, "isotope": "139La", "quadrupole_coupling_size_MHz": 52.4, "highest_NQR_line_MHz": 10.2}, "La3": {"Vzz_1e21_V_per_m2": 12.1, "asymmetry": 0.74, "isotope": "139La", "quadrupole_coupling_size_MHz": 60.3, "highest_NQR_line_MHz": 12.2}, "La4": {"Vzz_1e21_V_per_m2": 11.9, "asymmetry": 0.86, "isotope": "139La", "quadrupole_coupling_size_MHz": 59.5, "highest_NQR_line_MHz": 11.7}, "La5": {"Vzz_1e21_V_per_m2": -10.0, "asymmetry": 0.72, "isotope": "139La", "quadrupole_coupling_size_MHz": 50.0, "highest_NQR_line_MHz": 10.1}, "La6": {"Vzz_1e21_V_per_m2": 12.1, "asymmetry": 0.69, "isotope": "139La", "quadrupole_coupling_size_MHz": 60.2, "highest_NQR_line_MHz": 12.3}, "In1": {"Vzz_1e21_V_per_m2": -3.06, "asymmetry": 0.33, "Vzz_axis": "towards a neighbouring S", "isotope": "115In", "quadrupole_coupling_size_MHz": 57.0, "highest_NQR_line_MHz": 9.42}, "In2": {"Vzz_1e21_V_per_m2": -3.15, "asymmetry": 0.5, "Vzz_axis": "towards a neighbouring S", "isotope": "115In", "quadrupole_coupling_size_MHz": 58.8, "highest_NQR_line_MHz": 9.6}, "Cr1": {"Vzz_1e21_V_per_m2": -5.18, "asymmetry": 0.39, "isotope": "53Cr", "quadrupole_coupling_size_MHz": 18.8, "highest_NQR_line_MHz": 9.63}, "Cr2": {"Vzz_1e21_V_per_m2": -5.13, "asymmetry": 0.44, "isotope": "53Cr", "quadrupole_coupling_size_MHz": 18.6, "highest_NQR_line_MHz": 9.6}, "S1": {"Vzz_1e21_V_per_m2": -3.59, "asymmetry": 0.99, "isotope": "33S", "quadrupole_coupling_size_MHz": 6.03, "highest_NQR_line_MHz": 3.47}, "S2": {"Vzz_1e21_V_per_m2": -3.72, "asymmetry": 0.47, "isotope": "33S", "quadrupole_coupling_size_MHz": 6.24, "highest_NQR_line_MHz": 3.23}, "S3": {"Vzz_1e21_V_per_m2": -2.72, "asymmetry": 0.93, "isotope": "33S", "quadrupole_coupling_size_MHz": 4.56, "highest_NQR_line_MHz": 2.59}, "S4": {"Vzz_1e21_V_per_m2": 7.61, "asymmetry": 0.11, "isotope": "33S", "quadrupole_coupling_size_MHz": 12.8, "highest_NQR_line_MHz": 6.4}, "S5": {"Vzz_1e21_V_per_m2": 7.2, "asymmetry": 0.14, "isotope": "33S", "quadrupole_coupling_size_MHz": 12.1, "highest_NQR_line_MHz": 6.06}, "S6": {"Vzz_1e21_V_per_m2": 7.31, "asymmetry": 0.19, "isotope": "33S", "quadrupole_coupling_size_MHz": 12.3, "highest_NQR_line_MHz": 6.17}, "S7": {"Vzz_1e21_V_per_m2": 8.43, "asymmetry": 0.05, "isotope": "33S", "quadrupole_coupling_size_MHz": 14.1, "highest_NQR_line_MHz": 7.07}, "S8": {"Vzz_1e21_V_per_m2": 3.66, "asymmetry": 0.93, "isotope": "33S", "quadrupole_coupling_size_MHz": 6.14, "highest_NQR_line_MHz": 3.49}, "S9": {"Vzz_1e21_V_per_m2": -3.8, "asymmetry": 0.46, "isotope": "33S", "quadrupole_coupling_size_MHz": 6.37, "highest_NQR_line_MHz": 3.29}, "S10": {"Vzz_1e21_V_per_m2": -3.19, "asymmetry": 0.63, "isotope": "33S", "quadrupole_coupling_size_MHz": 5.35, "highest_NQR_line_MHz": 2.84}, "S11": {"Vzz_1e21_V_per_m2": 7.41, "asymmetry": 0.12, "isotope": "33S", "quadrupole_coupling_size_MHz": 12.4, "highest_NQR_line_MHz": 6.24}, "S12": {"Vzz_1e21_V_per_m2": 7.13, "asymmetry": 0.19, "isotope": "33S", "quadrupole_coupling_size_MHz": 12.0, "highest_NQR_line_MHz": 6.02}, "S13": {"Vzz_1e21_V_per_m2": 7.59, "asymmetry": 0.13, "isotope": "33S", "quadrupole_coupling_size_MHz": 12.7, "highest_NQR_line_MHz": 6.39}, "S14": {"Vzz_1e21_V_per_m2": 8.41, "asymmetry": 0.03, "isotope": "33S", "quadrupole_coupling_size_MHz": 14.1, "highest_NQR_line_MHz": 7.05}}}, "structure": {"cell": {"a": 6.327, "b": 10.187, "c": 10.208, "alpha": 119.58, "beta": 90.19, "gamma": 90.57}, "sites": [["La", "1a", 0, 0, 0], ["La", "1a", 0.0028, 0.0783, 0.4801], ["La", "1a", 0.0058, 0.6021, 0.0857], ["La", "1a", 0.4981, 0.4555, 0.7099], ["La", "1a", 0.5025, 0.8539, 0.6276], ["La", "1a", 0.5109, 0.3742, 0.2306], ["In", "1a", 0.4293, 0.8951, 0.186], ["In", "1a", 0.9302, 0.5648, 0.5232], ["Cr", "1a", 0.3081, 0.2293, 0.8611], ["Cr", "1a", 0.8068, 0.2321, 0.8585], ["S", "1a", 0.0279, 0.3207, 0.0904], ["S", "1a", 0.0678, 0.3574, 0.7673], ["S", "1a", 0.0908, 0.9976, 0.7207], ["S", "1a", 0.2594, 0.7423, 0.9376], ["S", "1a", 0.2633, 0.1437, 0.2819], ["S", "1a", 0.2631, 0.8019, 0.343], ["S", "1a", 0.3097, 0.5581, 0.5191], ["S", "1a", 0.5328, 0.4617, 0.9965], ["S", "1a", 0.5635, 0.0957, 0.945], ["S", "1a", 0.5915, 0.135, 0.6277], ["S", "1a", 0.7618, 0.3159, 0.4335], ["S", "1a", 0.7622, 0.7147, 0.7711], ["S", "1a", 0.7633, 0.6619, 0.3702], ["S", "1a", 0.809, 0.8924, 0.1868]], "relaxed_in": "r²SCAN", "starting_structure": "a guess, made by putting other elements into a known structure and scaling its cell"}, "ground_state": {"method": "r²SCAN", "program": "dft", "energy_above_hull_meV_per_atom": 28, "magnetic_order": "ferrimagnetic"}, "notes_on_the_results": {"notes": ["By Löwdin's projections, In1's p orbital along the axis of Vzz holds 0.55 electrons, and the two across it 0.53 each on average; In2's p orbital along the axis of Vzz holds 0.55 electrons, and the two across it 0.53 each on average. These counts move charge from anions to cations, so they compare only between sites with like neighbours, and to about 0.03 electron. In our tests an imbalance of under 0.2 electron followed the gradient poorly.", "Where the asymmetry is near 1, Vzz's sign and axis say little.", "The remaining notes are on the crystal's structure and ground state.", "The crystal's relaxation began in space group P6_3 with 24 atoms in the primitive cell, and didn't keep that symmetry.", "Its opposed Cr moments are equal, as in an antiferromagnet, and it counts as ferrimagnetic only because no symmetry relates their sites.", "Against the structure on which the magnetic orders were first compared, the lowest one's relaxation strains the crystal by up to 1.0% and shifts atoms by up to 0.25 Å.", "Without a U, the gap in r²SCAN of a compound with moments on an open d shell can be several times too narrow."]}, "run_times": {"this_property": ["r²SCAN single point with electric field gradients (48 atoms, 144 k-points, spin-polarised): 10 min on 32 vCPUs (AMD EPYC).", "r²SCAN single point (48 atoms, 144 k-points, spin-polarised): 13 min on 32 vCPUs (AMD EPYC).", "Together these used 13 vCPU-hours."]}}